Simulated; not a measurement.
{"formula": "Rb3Sr2UTe6", "space_group": "C2/m", "property": "band gap", "method": {"name": "HSE06, without phonons or spin–orbit coupling", "program": "dft", "known_error": "We have no test on such magnets, and in our tests on four magnetic dioxides of actinides HSE06 missed the measured gap by 0.3 eV on average."}, "notes": ["Whether the gap is direct is judged in the zone of the magnetic cell, which is twice as large as the crystal's primitive cell and folds its bands.", "Spin–orbit coupling, which is left out, splits a partly filled f shell, and may change this gap markedly.", "The remaining notes are on the crystal's structure and ground state.", "A partly filled 5f shell has several states in r²SCAN, and a calculation can end in one that is up to 0.1 eV per atom above the lowest, with another gap and another ranking of the magnetic orders.", "The ground state's moments on uranium are the spins alone, without the orbital moments that spin–orbit coupling brings. The real moments on uranium, and their order, may be quite different, or they may vanish.", "r²SCAN+rVV10 can choose the wrong magnetic order, or give one to a crystal that really has none."], "structure": {"cell": {"a": 8.129, "b": 14.054, "c": 8.801, "beta": 107.92}, "sites": [["Rb", "2a", 0, 0, 0], ["Rb", "4g", 0, 0.3245, 0], ["Sr", "4h", 0, 0.1655, 0.5], ["U", "2d", 0, 0.5, 0.5], ["Te", "4i", 0.2668, 0, 0.7098], ["Te", "8j", 0.2214, 0.347, 0.7063]], "relaxed_in": "r²SCAN+rVV10", "starting_structure": "a calculated one from the Alexandria database"}, "values": {"band_gap_eV": 1.52, "gap_type": "indirect, but nearly direct", "least_direct_gap_eV": 1.55, "band_gap_with_spin_orbit_eV": null}, "ground_state": {"method": "r²SCAN+rVV10", "program": "dft", "energy_above_hull_meV_per_atom": 0, "band_gap_eV": 1.03, "band_gap_with_spin_orbit_eV": 1.0, "magnetic_order": "antiferromagnetic"}, "notes_on_the_results": {"notes": ["HSE06 with spin–orbit coupling isn't set up here for magnets. The change that the coupling makes in r²SCAN+rVV10 would leave a gap of 1.48 eV, but what it does to this partly filled shell there needn't hold in HSE06."]}, "run_times": {"this_property": ["HSE06 single point with band energies, 2 runs (24 atoms, 6 k-points, bands at 10 k-points, spin-polarised): 13 to 15 min each on 32 vCPUs (AMD EPYC).", "PBEsol+U single point, 2 runs (24 atoms, 4 k-points, spin-polarised): 14 to 32 s each on 4 vCPUs (AMD EPYC).", "PBEsol+U search for the lowest filling of the orbitals (24 atoms, 4 k-points, spin-polarised, light settings): 94 s on 4 vCPUs (AMD EPYC).", "Together these used 15 vCPU-hours."]}}